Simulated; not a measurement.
{"formula": "SrNi2SnSb", "space_group": "P4/nmm", "property": "Mössbauer parameters", "of": {"nucleus": "119Sn"}, "method": {"name": "r²SCAN", "program": "dft", "known_error": "In our tests its isomer shifts missed 27 measured ones by 0.12 mm/s on average, and its splittings were typically a quarter off, and too large for tin(II)."}, "notes": ["The parameters are for atoms at rest. Velocities are for the γ ray of 23.87 keV. The splitting has the sign of eQVzz, for the excited level's tabulated quadrupole moment Q of −132 mb (Stone, IAEA, INDC(NDS)-0833, 2021).", "The isomer shift is against CaSnO₃ or SnO₂, from the density at the nucleus by a straight line that is fitted to the measured shifts of 27 sites. How well it ranks similar crystals hasn't been tested.", "Spin–orbit coupling is left out, which can move the gradients at and beside Sn and Sb. In our tests it moved some heavy elements' by next to nothing, and Bi's in Bi₂Se₃ by over half."], "values": {"sites": {"Sn": {"isomer_shift_mm_per_s": 1.76, "quadrupole_splitting_mm_per_s": 1.08, "Vzz_1e21_V_per_m2": -13.1, "asymmetry": 0, "Vzz_axis": "along c"}}}, "structure": {"origin_choice": 2, "cell": {"a": 4.44, "c": 10.387}, "sites": [["Sr", "2c", 0.25, 0.25, 0.2412], ["Ni", "2a", 0.75, 0.25, 0], ["Ni", "2c", 0.25, 0.25, 0.6297], ["Sn", "2b", 0.75, 0.25, 0.5], ["Sb", "2c", 0.25, 0.25, 0.8761]], "relaxed_in": "r²SCAN", "starting_structure": "a calculated one from the Open Quantum Materials Database"}, "ground_state": {"method": "r²SCAN", "program": "dft", "energy_above_hull_meV_per_atom": 46, "magnetic_order": "none"}, "notes_on_the_results": {"notes": ["By Löwdin's projections, Sn's valence shell holds 1.37 s and 2.88 p electrons, of which the p orbital along the axis of Vzz holds 1.11 electrons, and the two across it 0.89 each on average. These counts move charge from anions to cations, so they compare only between sites with like neighbours, and to about 0.03 electron. In our tests such counts followed large changes of a gradient, but not always those of about 10%. In a few test crystals an s electron was worth about +3.6 mm/s of shift, and a p electron −0.4."]}, "run_times": {"this_property": ["r²SCAN single point with electric field gradients, 2 runs (10 atoms): 14 s (968 k-points) and 21 s (1,960 k-points) on 16 vCPUs (AMD EPYC).", "r²SCAN single point (10 atoms, 432 k-points): 40 s on 4 vCPUs (AMD EPYC).", "Together these used 12 vCPU-minutes."]}}